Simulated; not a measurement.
{"formula": "Sr5Mn4O10(CO3)", "space_group": "Pm", "property": "band gap", "method": {"name": "HSE06, without phonons or spin–orbit coupling", "program": "dft", "known_error": "In our tests on 44 magnetic insulators of 3d metals, HSE06 missed the measured gap, mostly an edge of absorption, by 0.7 eV on average, and was usually too wide."}, "notes": ["Whether the gap is direct is judged in the zone of the magnetic cell, which is twice as large as the crystal's primitive cell and folds its bands.", "Excitations within a partly filled d shell can absorb light far below this gap.", "The remaining notes are on the crystal's structure and ground state.", "r²SCAN+U can choose the wrong magnetic order, or give one to a crystal that really has none."], "caution": "The crystal's structure or ground state is in some doubt; see the notes after the results.", "values": {"band_gap_eV": 3.32, "gap_type": "indirect", "least_direct_gap_eV": 3.35, "sizes_of_the_largest_moments_within_atomic_spheres_μB": {"Mn": 3.24}}, "structure": {"cell": {"a": 8.804, "b": 3.785, "c": 8.818, "beta": 90.28}, "sites": [["Sr", "1a", 0, 0, 0], ["Sr", "1a", 0.1805, 0, 0.6156], ["Sr", "1a", 0.3515, 0, 0.224], ["Sr", "1a", 0.5757, 0, 0.7943], ["Sr", "1a", 0.7932, 0, 0.4386], ["Mn", "1b", 0.0792, 0.5, 0.3123], ["Mn", "1b", 0.2805, 0.5, 0.9163], ["Mn", "1b", 0.4824, 0.5, 0.5155], ["Mn", "1b", 0.8809, 0.5, 0.7115], ["C", "1b", 0.6777, 0.5, 0.1097], ["O", "1a", 0.0522, 0, 0.2936], ["O", "1a", 0.3047, 0, 0.9308], ["O", "1a", 0.5022, 0, 0.4818], ["O", "1a", 0.8663, 0, 0.7352], ["O", "1b", 0.069, 0.5, 0.8124], ["O", "1b", 0.1737, 0.5, 0.1116], ["O", "1b", 0.2933, 0.5, 0.416], ["O", "1b", 0.3866, 0.5, 0.7306], ["O", "1b", 0.5315, 0.5, 0.1127], ["O", "1b", 0.6804, 0.5, 0.6154], ["O", "1b", 0.7562, 0.5, 0.2328], ["O", "1b", 0.7466, 0.5, 0.9799], ["O", "1b", 0.9837, 0.5, 0.5014]], "relaxed_in": "r²SCAN+U (U = 1.7 eV on Mn)", "starting_structure": "a calculated one from the Materials Project"}, "ground_state": {"method": "r²SCAN+U", "program": "dft", "energy_above_hull_meV_per_atom": 8, "band_gap_eV": 2.04, "magnetic_order": "antiferromagnetic"}, "notes_on_the_results": {"notes": ["The remaining notes are on the crystal's structure and ground state.", "In rougher runs, whose k-points may differ, another magnetic order lies only 1.7 meV per Mn above the one that is given, and has a gap in r²SCAN+U that is about 1.2 eV narrower."]}, "run_times": {"this_property": ["HSE06 single point with band energies (46 atoms, 18 k-points, bands at 5 k-points, spin-polarised): 92 s on 32 vCPUs (AMD EPYC)."]}}